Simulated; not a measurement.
{"formula": "Sr8AsN4", "space_group": "C2/m", "property": "magnetic moments under pressure", "method": {"name": "r²SCAN+rVV10, from cells of slightly less and more volume with the shape and atoms relaxed, at 0 K", "program": "dft", "known_error": "In our tests of r²SCAN on three strongly magnetic metals, the net moment's fall with pressure was within 12% of the measured one in two of them, but three times too small in YFe₂, and in 29 crystals whose d ln m/d ln V was 1 or more, another meta-GGA found no magnetic order in half, and typically differed by a factor of two in the rest."}, "caution": "The crystal's structure or ground state is in some doubt; see the notes after the results.", "values": {"log_moment_slope_with_log_volume": null, "hydrostatic_bulk_modulus_GPa": 34.1}, "structure": {"cell": {"a": 13.339, "b": 7.63, "c": 9.672, "beta": 131.18}, "sites": [["Sr", "4i", 0.0055, 0, 0.3272], ["Sr", "4i", 0.4888, 0, 0.3068], ["Sr", "8j", 0.2409, 0.2387, 0.311], ["As", "2a", 0, 0, 0], ["N", "4h", 0, 0.2573, 0.5], ["N", "4i", 0.2694, 0, 0.5364]], "relaxed_in": "r²SCAN+rVV10", "starting_structure": "a calculated one from the Alexandria database"}, "ground_state": {"method": "r²SCAN+rVV10", "program": "dft", "energy_above_hull_meV_per_atom": 52, "magnetic_order": "ferromagnetic", "kind_of_order_is_decided_in_this_method": false}, "notes_on_the_results": {"notes": ["With 2% less and more volume (steps of 0.02 in ln V), and the shape and atoms relaxed, in the same magnetic order, the pressure changes by +0.71 and −0.66 GPa, which is a bulk modulus of 34.1 GPa. Each 1% of volume changes a by 0.25%, b by 0.28% and c by 0.42%, and the angles too.", "The moments are too weak for a slope, at 0.050 μB per atom. From the squeezed cell to the stretched one, the integral of the spin density's size is 0.052, 0.050 and 0.048 μB per atom.", "The remaining notes are on the crystal's structure and ground state.", "The magnetic order is undecided, since no order with opposed spins was tried. DFT often gives a metal weak moments that the real one lacks, so this one's may not be real."]}, "run_times": {"this_property": ["r²SCAN+rVV10 relaxation in a fixed cell, 7 runs (13 atoms, 240 k-points, spin-polarised): from 56 s (1 step) to 2.8 min (4 steps) on 16 vCPUs (Intel Xeon), summing to 13 min."]}}